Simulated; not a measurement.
{"formula": "Sm3CoAlS7", "space_group": "P6_3", "property": "altermagnetism and spin splitting", "method": {"name": "r²SCAN", "program": "our DFT code", "known_error": "Its classing of a given order agreed with a second analysis for all 137 antiferromagnets in our tests, so it is as sure as the calculated order and structure."}, "notes": ["These values belong to the calculated collinear order, which may well not be the real one, and another order would have others.", "The class leaves out the moments of the 4f electrons that are held in the core, and so holds only while those have no order of their own.", "The remaining notes are on the crystal's structure and ground state.", "Sm is calculated as trivalent, with its 4f electrons held in the core, so their moment and levels are left out. Its PAW file is pslibrary's, regenerated with an added f projector that was set by agreement with VASP.", "Sm's empty 4f level may really lie below the conduction band, and narrow the gap.", "r²SCAN can choose the wrong magnetic order, or give one to a crystal that really has none."], "caution": "The crystal's structure or ground state is in some doubt; see the notes after the results.", "values": {"is_altermagnet_without_4f_moments": false, "largest_spin_moment_within_a_sphere_without_4f_moments_μB": 2.44, "best_other_order_less_best_altermagnet_meV_per_magnetic_atom": -18}, "structure": {"cell": {"a": 9.764, "c": 6.179}, "sites": [["Sm", "6c", 0.1548, 0.3769, 0], ["Co", "2a", 0, 0, 0.3199], ["Al", "2b", "1/3", "2/3", 0.4243], ["S", "2b", "1/3", "2/3", 0.7845], ["S", "6c", 0.0988, 0.2323, 0.5857], ["S", "6c", 0.0928, 0.5698, 0.2755]], "relaxed_in": "r²SCAN", "starting_structure": "a calculated one from the Materials Project"}, "ground_state": {"method": "r²SCAN", "program": "our DFT code", "energy_above_hull_meV_per_atom": 16, "magnetic_order_without_4f_moments": "antiferromagnetic", "kind_of_order_is_decided_in_this_method": false}, "notes_on_the_results": {"notes": ["In the calculated order, spins are parallel out to 9.27 Å, and opposed in 2/3 of the Co–Co pairs at 9.76 Å and in 2/3 at 10.24 Å. The real crystal's pattern can be another.", "It isn't an altermagnet, since a translation takes one spin's atoms to the other's, which makes the two spins' bands the same at every k-point. Of the orders that were searched, the best altermagnet lies 18 meV per Co higher. That compares the best order of each sort on the structure and k-points of the search's rougher runs, and so leaves out what each gains by relaxing.", "The remaining notes are on the crystal's structure and ground state.", "In its magnetic order, a distortion shifts atoms by up to 0.02 Å, which is averaged out in the structure that is given.", "Without a U, the gap in r²SCAN of a compound with moments on an open d shell can be several times too narrow."]}}